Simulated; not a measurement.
{"formula": "Mg6AuGa5", "space_group": "Cmmm", "property": "electric field gradients and quadrupole couplings", "method": {"name": "r²SCAN", "program": "dft", "known_error": "In our tests on 74 crystals, 83 quadrupole couplings of various elements lay typically 10% from the measured ones, and within 25% four times in five, though small ones can be far off."}, "notes": ["Spin–orbit coupling is left out, which can move the gradients at and beside Au. In our tests it moved some heavy elements' by next to nothing, and Bi's in Bi₂Se₃ by over half."], "caution": "Some of these results are doubtful; see the notes after them.", "structure": {"cell": {"a": 4.642, "b": 13.918, "c": 6.82}, "sites": [["Mg", "4k", 0, 0, 0.2418], ["Mg", "8n", 0, 0.3365, 0.2484], ["Au", "2b", 0.5, 0, 0], ["Ga", "2c", 0.5, 0, 0.5], ["Ga", "4i", 0, 0.1703, 0], ["Ga", "4j", 0, 0.1679, 0.5]], "relaxed_in": "r²SCAN", "starting_structure": "a calculated one from the Alexandria database"}, "values": {"sites": null}, "ground_state": {"method": "r²SCAN", "program": "dft", "energy_above_hull_meV_per_atom": 49, "magnetic_order": "none"}, "notes_on_the_results": {"notes": ["The gradients are for atoms at rest. Vzz is the tensor's principal value of largest size, in 10²¹ V/m², and η its asymmetry. C_Q is the size of eQVzz/h, for ¹⁹⁷Au, which has spin 3/2 and Q = +547 mb (Stone, IAEA, INDC(NDS)-0833, 2021). A site's number counts its element's sites in the structure's order. None is given as a value, since a gradient at Au didn't settle.", "The gradient at Au didn't settle, since its Vzz of about +1.90 changes by 0.88 on a coarser mesh of k-points.", "Vzz at other sites: Mg1 −0.46, Mg2 −0.32, Ga1 −0.70, Ga2 +0.42, Ga3 −0.53 (with η = 0.95, so of unsure sign). Vzz at Ga3 is unsure, since it changes much with the k-points.", "At another element's site that isn't called unsure, a coarser mesh of k-points may change the gradient by up to a quarter, or by 0.04 × 10²¹ V/m² where it is small."]}, "run_times": {"this_property": ["r²SCAN single point with electric field gradients, 2 runs (12 atoms, 800 eV cutoff): 29 s (432 k-points) and 49 s (900 k-points) on 16 vCPUs (AMD EPYC)."]}}